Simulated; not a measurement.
{"film": "amorphous InGaZnO₄ (cooled at 3 K/ps)", "defect": "one added H", "method": "Plane-wave PAW DFT in VASP 6.6.1, with the potentials In_d, Ga_d_GW, Zn, O and H, at 450 eV, in a periodic amorphous cell of about 72 metal atoms, made self-consistent at the one k-point (¼, ¼, ¼). Each run begins with a rough one in PBEsol, which in a charged cell gives a BRMIX warning, as it starts from neutral atoms. Every run is a single point at a structure that r²SCAN relaxed in our DFT code, in a cell that a learned potential had quenched. A defect's structure is a minimum from a search about one site. It needn't be the lowest there, nor its charge the stable one. The cell has one defect for about 100 O, and a uniform background cancels any charge. Its O are matched to the perfect film's by the least movement, which also names any vacant site, and a distance from the defect is from the nearest of that site and its H. r²SCAN and LAK are meta-GGAs, and HSE06 is a screened hybrid. A quadrupole coupling, as NMR sees it, is C_Q = eQV_zz/h, where V_zz is the largest principal value in size of the electric field gradient at the nucleus, with the atoms at rest and no spin. η is that tensor's asymmetry, from 0 to 1, and near 1 the sign of C_Q means little. Q is 2.85783 for ²H, −25.58 for ¹⁷O, 772 for ¹¹⁵In, 107 for ⁷¹Ga and 122 for ⁶⁷Zn, in mb (Pyykkö, Mol. Phys. 116, 1328, 2018), the last good to 8%. The cores are frozen, so their polarisation is left out. The atoms described are any H, any hydroxyl's O, the nearest metal to any H on metal and, where electrons are trapped, the nearby metal or pair of metals whose spheres gain most s electrons in r²SCAN. Beside an H, those must also match the metals that hold the electrons in our DFT code. If that leaves no O or no metal, the most changed one is added, which is that within 4 Å whose 1s level the defect moves most, up or down. In, Ga and Zn count as bonded to O within 2.65, 2.35 and 2.5 Å, and to H within 2.45, 2.2 and 2.25, and H to O within 1.3.", "film's_making": "The film is modelled by 8 cubic, periodic and stoichiometric cells of 168 atoms, with no surface and no hydrogen of their own. A learned potential cooled each from a melt, at 3 K/ps from 1,900 to 700 K, at no pressure. r²SCAN relaxed the cells to zero pressure, though a cube keeps a shear stress of about 1 GPa, and aged them: it put a vacancy (neutral, and +2) or a proton at each O, or a hydride beside each metal atom, relaxed, undid that and relaxed again, and kept any form that was over 0.04 eV lower with no O–O or metal–metal bond. A wider search can still find lower ones. A sputtered or ALD film isn't made so, and its structure may differ.", "known_errors": "Against PySCF's r²SCAN with all electrons in 11 small molecules, the gradients at In, Ga and Zn were on average 10 to 12% too small with the usual potentials, and 2 to 4% with semicore ones, which free the next s and p shells. With either they were about 4% too small at O, and 3% too large at H. In four cells of amorphous InGaZnO₄, semicore potentials raised In's by 10%, Ga's by 9% and Zn's by 4%. No value here is corrected for that. In five defects' cells with the usual potentials, a cutoff of 600 eV or four k-points moved an element's in r²SCAN by under 1% on average. No larger cell was tried, and no second code has repeated a film.", "lab_check": "Against seven measured couplings of Zn, Ga and O in crystalline oxides and hydroxides, r²SCAN's median miss was 20%, which misses our bar of 15%, LAK's 20% and HSE06's 18%. r²SCAN's were 20 to 26% too small at three Ga, 43% at the one Zn, and up to 17% too large at three O. With semicore potentials, which we tried afterwards, its median miss was 18%. We found none at In or H, or in a film.", "series": "Quadrupole couplings: added H atoms in amorphous InGaZnO₄ (cooled at 3 K/ps)", "cell": {"name": "cell 5, site 73", "atoms_with_no_defect": "In24 Ga24 Zn24 O96", "side_Å": 12.88, "film's_density_g/cm³": 5.88}, "charge": "−1", "hydrogen_is": "a hydroxyl", "atoms_within_4_Å_of_the_defect_or_described_below,_by_their_numbers_in_this_cell,_xyz_in_Å": "H 168: 0.00 0.00 0.00; O 144: 0.80 0.03 -0.65; O 140: -1.23 0.38 0.70; In 14: -0.55 2.20 -0.47; Ga 43: 0.09 -0.44 -2.41; In 23: 1.26 -2.18 0.18; O 139: -1.17 1.06 -2.29; Ga 46: -1.02 1.10 2.39; O 84: 0.35 -2.23 -1.79; Zn 49: -2.90 -0.47 0.28; O 153: 1.05 -1.71 2.19; O 73: -0.22 2.71 1.68; O 141: 2.56 1.00 1.65; In 6: 3.24 0.60 -0.33; Ga 32: 1.90 -0.23 2.86; O 72: -0.49 -3.41 0.73; O 150: 3.22 -1.53 0.04; O 98: 0.92 3.42 -1.23; O 100: 0.61 1.04 3.55; O 91: -3.29 -1.36 -1.47; Zn 67: 1.71 2.68 2.32; In 2: 2.41 2.23 -2.47", "about_this_form": ["Its H is bonded as at charge +1, and metals nearby trap the two further electrons. Except in Ga-rich films with no In, such forms nearly always lie over their site's form at +1 in HSE06, even with the Fermi level at the conduction edge."], "nuclei": [{"nucleus": "²H of atom 168", "is": "a hydroxyl's H", "neighbours_(and_how_many_O_each_metal_has)": "nearest O at 1.026 and 1.47 Å; its O has Ga at 1.96 Å (5 O), In at 2.40 Å (6 O), In at 2.53 Å (4 O), In at 2.57 Å (6 O)", "C_Q_MHz": {"r²SCAN": 0.136, "LAK": 0.13, "HSE06": 0.136}, "η": {"r²SCAN": 0.12, "LAK": 0.13, "HSE06": 0.11}}, {"nucleus": "¹⁷O of atom 144", "is": "a hydroxyl's O", "neighbours_(and_how_many_O_each_metal_has)": "Ga at 1.96 Å (5 O), In at 2.40 Å (6 O), In at 2.53 Å (4 O), In at 2.57 Å (6 O); H at 1.026 Å", "from_the_defect_Å": 1.03, "in_the_perfect_film": "Ga at 1.98 Å (5 O), In at 2.14 Å (6 O), In at 2.34 Å (6 O), In at 2.34 Å (5 O)", "moved_from_there_Å": 1.3, "in_the_perfect_film_in_r²SCAN": {"C_Q_MHz": -2.76, "η": 0.57}, "C_Q_MHz": {"r²SCAN": -3.69, "LAK": -3.94, "HSE06": -3.66}, "η": {"r²SCAN": 0.51, "LAK": 0.47, "HSE06": 0.53}}, {"nucleus": "¹¹⁵In of atom 2", "is": "a metal with a share of the trapped electrons", "neighbours": "O at 2.12, 2.22, 2.27 and 2.28 Å; nearest metal In at 2.82 Å", "from_the_defect_Å": 4.11, "in_the_perfect_film": "O at 2.09, 2.14, 2.19, 2.19, 2.29 and 2.32 Å; nearest metal Zn at 2.93 Å", "moved_from_there_Å": 0.33, "s_electrons_gained_in_r²SCAN": 0.15, "in_the_perfect_film_in_r²SCAN": {"C_Q_MHz": 145, "η": 0.68}, "C_Q_MHz": {"r²SCAN": -366, "LAK": -380, "HSE06": -393}, "η": {"r²SCAN": 0.28, "LAK": 0.27, "HSE06": 0.28}}, {"nucleus": "¹¹⁵In of atom 6", "is": "a metal with a share of the trapped electrons", "neighbours": "O at 2.13, 2.15, 2.18 and 2.53 Å; nearest metal In at 2.82 Å", "from_the_defect_Å": 3.31, "in_the_perfect_film": "O at 2.06, 2.11, 2.12, 2.20 and 2.34 Å; nearest metal In at 3.20 Å", "moved_from_there_Å": 0.39, "s_electrons_gained_in_r²SCAN": 0.12, "in_the_perfect_film_in_r²SCAN": {"C_Q_MHz": 388, "η": 0.38}, "C_Q_MHz": {"r²SCAN": 377, "LAK": 379, "HSE06": 397}, "η": {"r²SCAN": 0.38, "LAK": 0.43, "HSE06": 0.4}}], "other_atoms_within_4_Å": {"columns": "the atom (and its neighbours), its distance from the defect in Å, C_Q in MHz in the perfect film in r²SCAN, the same here in r²SCAN, LAK and HSE06, and η here in r²SCAN", "rows": ["O 140 (InGaZn) 1.47 3.71 2.82 2.63 2.96 0.70", "In 14 (6 O) 2.32 -108 -160 -159 -169 0.23", "Ga 43 (5 O) 2.45 11.0 21.1 21.0 21.4 0.29", "In 23 (6 O, was 5 O) 2.53 411 361 357 378 0.04", "O 139 (In2GaZn) 2.78 2.42 -1.67 -1.67 -1.72 0.34", "Ga 46 (5 O) 2.83 25.7 26.4 26.5 27.3 0.79", "O 84 (InGa3, was InGa2) 2.88 3.13 1.76 1.71 1.81 0.63", "Zn 49 (4 O) 2.95 24.7 23.8 24.2 24.1 0.18", "O 153 (In2Ga) 2.97 5.30 4.86 4.40 5.14 0.69", "O 73 (In2GaZn) 3.19 -1.95 -2.02 -1.95 -2.12 0.82", "O 141 (InGaZn) 3.20 5.02 5.61 5.21 5.80 0.56", "Ga 32 (4 O) 3.44 18.6 20.4 20.4 21.3 0.47", "O 72 (In3Zn) 3.52 -1.84 -2.57 -2.45 -2.60 0.40", "O 150 (In3) 3.56 4.52 4.53 4.09 4.80 0.57", "O 98 (In2GaZn) 3.75 -3.60 -3.51 -3.34 -3.77 0.17", "O 100 (InGa2Zn) 3.75 4.79 4.66 4.44 4.81 0.86", "O 91 (InGaZn) 3.86 4.18 4.02 3.84 4.11 0.79", "Zn 67 (5 O) 3.93 27.2 23.7 24.3 23.9 0.40"]}, "run_times": ["r²SCAN ground state, with core levels and field gradients, in VASP, 2 runs (168 to 169 atoms): 685 to 863 s each on 16 vCPUs (AMD EPYC, Intel Xeon).", "LAK ground state, with core levels and field gradients, in VASP (169 atoms): 881 s on 16 vCPUs (AMD EPYC).", "HSE06 ground state, with core levels and field gradients, in VASP (169 atoms): 3,299 s on 16 vCPUs (AMD EPYC)."]}